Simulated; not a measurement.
{"fragment": "RhH(CO)", "formula": "RhCHO", "face": "Rh(111)", "about": "Part of a network of reactions for the thermal atomic layer deposition of Rh on itself. The slab was cut from the crystal at rev-vdW-DF2's lattice (a = 3.811 Å), and is 6.6 Å thick, with its lowest 50% of atoms held. In rev-vdW-DF2's tests of this slab with Cl, CO and an adatom, a finer k-mesh than the energies' moved an energy of adsorption by up to 0.01 eV (0.6%), a wider cell (where the site was the same) by 0.04 eV (2.1%), and more held layers by 0.06 eV (3.0%), where the percentages are of those energies' mean size. The clean slab has no moment in rev-vdW-DF2, but r²SCAN+rVV10 has a magnetic state that is 3 meV an atom lower, which isn't used.", "method": "Plane-wave PAW DFT. rev-vdW-DF2 made the structures and vibrations, from starts that learned potentials proposed, and r²SCAN+rVV10, optB88-vdW and RPBE are single points on those structures. optB88-vdW is close kin to rev-vdW-DF2, so their agreement shows little, and RPBE has no dispersion, so it binds large fragments too weakly. A star marks what is adsorbed. Each fragment is alone in its cell on a clean face, where a film that grows is crowded and rough. Energies are electronic, with no zero-point energy unless they say so. The slab is Rh64, with its lowest 32 atoms held, in a cell of 1.01 nm² by 22.5 Å, with a dipole correction. Its k-mesh is 2×2 shifted for structures and 3×3 shifted for energies, which are extrapolated from a Gaussian smearing of 0.2 eV. Each energy had a search for lower electronic states. rev-vdW-DF2's also tested for a magnet, and the other methods have spin only where it found one. Free molecules and solids were relaxed in rev-vdW-DF2 too, in cells and meshes of their own, and each method has one cutoff for them and the slab. Atoms count as bonded within 1.22 times the sum of their covalent radii plus 0.1 Å, and hollows of different stacking aren't told apart. Wavenumbers are with the slab held still, so by the reduced mass the stretch of a bond to one of its atoms is too low, by up to about half where that atom is much the lighter.", "search": "The learned potential PET-MAD relaxed 112 starts, which were made by docking it at random sites. It then tried 64 changes to the lowest. Another learned potential relaxed 144 more starts. DFT relaxed 5 of the proposed structures.", "known_errors": ["Against 9 binding energies of H, O and small molecules on Ru, Rh and Ir, derived from measurements, the mean absolute error was 0.33 eV (29% of the mean size) in rev-vdW-DF2, 0.49 (43%) in r²SCAN+rVV10, 0.33 (29%) in optB88-vdW and 0.29 (25%) in RPBE. In rev-vdW-DF2, all of them were too strong. RPBE's error is mostly that of NH₃ and two alkanes, which it binds too weakly or not at all. In rev-vdW-DF2, 7 differences between them of over 0.2 eV (0.61 on average) were 25% off, and 100% had the right sign. So rev-vdW-DF2 missed our pass mark (0.2 eV and 25%, with differences under 50% off and 85% right in sign). Trends between faces are barely tested. No measured case had a halogen, a precursor or a large ligand, or was on Mo or a compound.", "In all 26 whole reactions that were checked against tabulated enthalpies (of metal halides, carbonyls and RuO₄), all four methods put the way from the gaseous precursor to the film too far uphill, by a mean 1.6 to 1.9 eV a molecule (47% to 57% of the mean size). Their spread doesn't show this error, and how it's shared among the steps is unknown.", "A random 75 early fragments were searched again, about three times as hard and from another seed. In rev-vdW-DF2 that found a state over 0.1 eV lower (3% of a mean formation energy) in 6 of them, by at most 0.8 eV. The larger ones among them had had about 50 to 65 starts on PET-MAD, where later ones have 112."], "first_starts_that_became_something_else_on_PET-MAD": {"Rh(CO)* + H*": 52}, "formation_energy_eV": {"reaction": "Rh(solid) + CH4(g) + H2O(g) → RhH(CO)* + 2.5 H2(g)", "rev-vdW-DF2": 1.51, "r²SCAN+rVV10": 1.49, "optB88-vdW": 1.48, "RPBE": 2.05, "range": "0.57 eV, 35% of their mean size (0.03 eV without RPBE)", "signs": "agree"}, "in_rev-vdW-DF2": {"bonded": "Rh to 3 Rh; C to 3 Rh; H to 1 Rh", "bonds_to_the_slab_Å": {"Rh1–Rh(s)": [2.49, 2.55, 2.66], "C2–Rh(s)": [2.02, 2.04, 2.1], "H4–Rh(s)": [1.84]}, "own_bonds_Å": {"Rh1–O3": 2.2, "C2–O3": 1.24, "Rh1–H4": 1.67}, "bader_charge_e": -0.37, "bader_charges_e": {"Rh1": 0.27, "C2": 0.57, "O3": -1.06, "H4": -0.15}, "work_function_eV": {"clean": 5.43, "with_it": 5.32}, "d_band_centre_of_the_bonded_atoms_when_clean_eV": -1.77, "largest_move_of_a_slab_atom_Å": 0.14, "wavenumbers_cm-1": "81 102 179 192 271 329 339 386 416 967 1446 1553", "poses_and_their_eV_above_it_on_the_structures_mesh": [["Rh to 3 Rh; C to 3 Rh; H to 1 Rh", 0.0], ["Rh to 3 Rh; C to 3 Rh; H to 1 Rh", 0.08], ["Rh to 3 Rh; C to 1 Rh; H to 1 Rh", 0.17], ["Rh to 3 Rh; H to 1 Rh", 0.2]], "structure_Å": "Rh1 0.00 0.00 2.06; C2 1.28 2.14 1.36; O3 1.17 1.79 2.55; H4 -1.10 -1.23 1.84; Rh(s) -1.48 -0.97 0.06; Rh(s) 1.27 -0.98 0.07; Rh(s) -0.15 1.40 0.00; Rh(s) 1.24 3.74 0.13; Rh(s) 2.64 1.37 0.06"}, "notes_on_the_results": {"doubts": ["It has a ligand that touches its Rh only by another atom than the usual C, which is 2.58 Å away."]}, "run_times": ["a search for a fragment's poses with the learned potential PET-MAD (68 atoms): 369 s on 16 vCPUs (AMD EPYC).", "relaxations with a learned potential, and not DFT (68 atoms): 21 s on one shared H100.", "rev-vdW-DF2 relaxation of a slab, 6 runs (64 to 68 atoms): 27 to 218 s each on 16 vCPUs (AMD EPYC).", "rev-vdW-DF2 single point on a slab, with a search for lower electronic states, 3 runs (64 to 68 atoms): 21 to 384 s each on 16 vCPUs (AMD EPYC).", "r²SCAN+rVV10 single point on a slab, with a search for lower electronic states, 2 runs (64 to 68 atoms): 103 to 158 s each on 16 vCPUs (AMD EPYC).", "optB88-vdW single point on a slab, with a search for lower electronic states, 2 runs (64 to 68 atoms): 43 to 66 s each on 16 vCPUs (AMD EPYC).", "RPBE single point on a slab, with a search for lower electronic states, 2 runs (64 to 68 atoms): 26 to 152 s each on 16 vCPUs (AMD EPYC, Intel Xeon).", "rev-vdW-DF2 force constants of an adsorbate by finite differences in the DFT code (68 atoms): 371 s on 16 vCPUs (AMD EPYC)."]}